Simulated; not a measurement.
{"formula": "Ti6ZnBi", "space_group": "Pm-3", "property": "orbital make-up of the electronic states", "method": {"name": "r²SCAN, with Löwdin's projections of the states", "program": "our DFT code", "known_error": "In our tests on 61 crystals, our DFT code and VASP agreed within 0.05 eV on a centre and 1 point on a share nine times in ten, but another choice of orbitals often changes a share by 10 to 60% of itself, and typically moves a centre by 0.1 eV, or by 0.3 for an early metal's d and 0.7 for a metal's p."}, "notes": ["Our DFT code projects the states on free atoms' orbitals, made orthogonal by Löwdin's method, and our own script averages over energy, so counts and shares are approximate.", "A shell's centre is the mean energy of the middle 80% of its filled states, over all its element's atoms, and its marks are the means around their 10% and 90% points. Its count includes its share of the bonds, so a formally empty shell has one too.", "In our tests against measurement (in arXiv:1505.05245 and arXiv:2007.11150), r²SCAN put the d states of Zn and Cd 1.6 to 3.2 eV too high.", "Energies are from the Fermi level, and states are counted down to −17 eV. A shell may have gaps between its marks, so its centre is a mean and needn't be a level. Weight in a distant band can pull a mark far out, and the centre too.", "Densities of states are of both spins, and are converged to about 5%, except beside narrow peaks and in dips. Those at the Fermi level are averaged over about 0.1 eV, so beside a steep edge they take in its tail.", "The rest of the states lies in shells that aren't named, such as most elements' outer s, or in no orbital, as between the atoms. Most metals' empty p shells aren't projected on, so their neighbours' counts and shares take in part of that weight.", "These states are calculated without spin–orbit coupling, which would split Bi 6p.", "The remaining notes are on the crystal's structure and ground state.", "r²SCAN can give a metal moments that are too large, or that the real one lacks, and can choose the wrong order."], "caution": "The crystal's structure or ground state is in some doubt; see the notes after the results.", "structure": {"cell": {"a": 5.194}, "sites": [["Ti", "6f", 0.2401, 0, 0.5], ["Zn", "1a", 0, 0, 0], ["Bi", "1b", 0.5, 0.5, 0.5]], "relaxed_in": "r²SCAN", "starting_structure": "a calculated one from the Open Quantum Materials Database"}, "values": {"filled_shells": {"Ti 3d": {"electrons_per_atom": 3.0, "centre_eV": -1.25, "lower_mark_eV": -3.4, "upper_mark_eV": -0.3}, "Zn 3d": {"electrons_per_atom": 9.9, "centre_eV": -6.99, "lower_mark_eV": -7.0, "upper_mark_eV": -6.9}, "Bi 6s": {"electrons_per_atom": 1.6, "centre_eV": -12.29, "lower_mark_eV": -12.5, "upper_mark_eV": -9.6}, "Bi 6p": {"electrons_per_atom": 3.8, "centre_eV": -4.08, "lower_mark_eV": -5.4, "upper_mark_eV": -1.8}}, "states_at_the_fermi_level_per_eV_per_atom": 1.31, "mean_states_per_eV_per_atom_in_ranges_from_the_fermi_level": {"−1.5 to 0 eV": 1.24, "−0.3 to 0 eV": 0.91, "0 to 0.3 eV": 1.28, "0 to 1.5 eV": 0.98}, "shares_at_the_fermi_level_percent": {"Ti 3d": 87, "Bi 6p": 2, "the rest": 11}, "states_at_the_fermi_level_per_eV_per_atom_of_its_element": {"Ti 3d": 1.53, "Zn 3d": 0.038, "Bi 6s": 0.015, "Bi 6p": 0.16}}, "ground_state": {"method": "r²SCAN", "program": "our DFT code", "energy_above_hull_meV_per_atom": 41, "magnetic_order": "antiferromagnetic", "kind_of_order_is_decided_in_this_method": false}, "notes_on_the_results": {"notes": ["Within 1.5 eV of the Fermi level the density of states, per eV and atom and averaged over about 0.1 eV, is highest (1.71) at −1.40 eV. It stays above half of that from −1.63 to −0.78 eV, which reaches beyond those 1.5 eV. Within 1.5 eV of the Fermi level it is lowest (0.45) at +1.00 eV.", "The remaining notes are on the crystal's structure and ground state.", "The magnetic order is undecided, since the lowest states are too close to rank with confidence.", "In its magnetic order, a distortion strains the crystal by up to 0.2% and shifts atoms by up to 0.03 Å, which is averaged out in the structure that is given."]}, "run_times": {"this_property": ["Our DFT code, r²SCAN single point with density of states (16 atoms, 6×6×6 k-mesh, 11×11×11 k-mesh for the density of states, spin-polarised): 63 s on 16 vCPUs (AMD EPYC)."]}}